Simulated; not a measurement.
{"formula": "NaV3Br8", "space_group": "R-3m", "property": "relaxed structure and formation energy", "method": {"name": "r²SCAN+U+rVV10 (U = 1 eV on V)", "program": "dft", "known_error": "On oxides and halides with a U in our tests, it missed measured formation enthalpies by 0.03 eV per atom and volumes by 2% on average. Its competing phases and elements may have used any of our builds. Put on one zero, their energies agreed within 0.13 meV per atom in nine of ten, but about one magnetic run in fifty ended in another state."}, "notes": ["A learned potential took the relaxation's first steps, and DFT finished it. No distortion of lower symmetry was looked for, except any that an order of spins or orbitals brings, so the crystal may be unstable against one.", "The hull is built from a list of measured and predicted phases of these elements, in the same method. Most of those were relaxed by a learned potential and then loosely by DFT, which in a few left the potential's cell as it was.", "The energies of the metals with a U, and of O₂, F₂ and Cl₂, each have a shift that is fitted to measured formation enthalpies.", "The states at the Fermi level are averaged over about 0.1 eV.", "A label such as Br1 counts that element's sites, in the structure's order.", "The formation energy is relative to bcc Na, V's fitted energy and solid Br₂.", "r²SCAN+U+rVV10 can choose the wrong magnetic order, or give one to a crystal that really has none."], "caution": "Some of these results are doubtful; see the notes after them.", "values": {"formation_energy_eV_per_atom": -1.233, "energy_above_hull_meV_per_atom": 21, "band_gap_eV": 0.0, "states_at_fermi_level_per_eV_per_atom": 0.34, "unenhanced_sommerfeld_coefficient_mJ_per_K2_per_mol_of_atoms": 0.8, "density_g_per_cm3": 4.28, "volume_Å3_per_atom": 26.34, "magnetic_order": "ferromagnetic", "kind_of_order_is_decided_in_this_method": true, "net_moment_μB_per_formula_unit": 8.0, "dimensions_of_bonding": 2, "is_polar": false, "nearest_neighbours_Å": {"V–Br": 2.6, "Na–Br": 2.79}, "neighbours": {"Na": "6 Br at 2.79 Å [NaBr₆ octahedron, angles 85 to 95°]", "V": "6 Br (4 at 2.60 and 2 at 2.67 Å) [VBr₆ octahedron, angles 86 to 94°]", "Br1": "3 V at 2.67 Å", "Br2": "2 V at 2.60 Å and 1 Na at 2.79 Å"}, "shortest_distances_of_other_pairs_Å": {"Na–V": 3.85, "V–V": 3.85}, "lowest_mixture_of_other_formulas": [{"formula": "VBr2", "space_group": "P-3m1", "share_of_atoms": 0.5, "formation_energy_eV_per_atom": -1.209, "structure_is_from": "the Materials Project"}, {"formula": "VBr3", "space_group": "P-1", "share_of_atoms": 0.333, "formation_energy_eV_per_atom": -1.048, "structure_is_by_analogy": true}, {"formula": "NaBr", "space_group": "Fm-3m", "share_of_atoms": 0.167, "formation_energy_eV_per_atom": -1.8, "structure_is_from": "the Materials Project"}], "energy_above_that_mixture_meV_per_atom": 21}, "structure": {"cell": {"a": 7.708, "c": 18.429}, "sites": [["Na", "3a", 0, 0, 0], ["V", "9e", 0.5, 0, 0], ["Br", "6c", 0, 0, 0.2528], ["Br", "18h", 0.1554, 0.8446, 0.5872]], "relaxed_in": "r²SCAN+U+rVV10 (U = 1 eV on V)", "before_relaxation": {"source": "a guess, made by putting other elements into another crystal's structure, and relaxing or resizing it with learned potentials", "space_group": "C2/m", "cell": {"a": 13.502, "b": 7.795, "c": 8.166, "beta": 124.06}, "sites": [["Na", "2a", 0, 0, 0], ["V", "2b", 0, 0.5, 0], ["V", "4e", 0.25, 0.25, 0], ["Br", "4i", 0.2512, 0, 0.2148], ["Br", "4i", 0.2607, 0, 0.7858], ["Br", "8j", 0.0164, 0.2677, 0.7851]]}}, "notes_on_the_results": {"notes": ["The crystal's relaxation began in space group C2/m with 12 atoms in the primitive cell, and ended within 0.03 Å of the higher symmetry of space group R-3m.", "Through its 6 Br, Na shares edges with 6 V. Through its 6 Br, V shares edges with 2 Na and 4 V.", "The strongest bonds, judged by their lengths, form layers, and the shortest contact between those is Br–Br at 3.83 Å.", "No other structure of this formula was found to lie lower.", "Occupations of the d shells' natural orbitals, out of 1 for each spin, with U = 1 eV on V: V, majority 0.99 × 2, 0.74, 0.24, 0.19 and minority 0.17, 0.15, 0.05, 0.03 × 2.", "The electrons with a U may settle in several states, and this is the lowest that a search found in this cell.", "Any gap is under 0.05 eV. Its Fermi level lies about 0.2 eV below a gap of about 2.1 eV, with 1 hole between them for every 12 atoms.", "The crystal comes out as a metal with its U, which suits insulators: a U favours moments, and an order of charges or orbitals that would open a gap can be missed."]}, "run_times": {"relaxation_and_ground_state": ["The learned potential PET-OMat, first guess at the structure, which DFT may not use (12 atoms): 13 s on 4 vCPUs (Intel Xeon).", "r²SCAN+U+rVV10 single point, 5 runs (12 atoms): from 11 s (16 k-points, spin-polarised, light settings) to 20 s (96 k-points, light settings) on 4 vCPUs (Intel Xeon), summing to 73 s.", "r²SCAN+U+rVV10 single point, 17 runs (spin-polarised, light settings): from 4 s (12 atoms, 72 k-points) to 48 s (24 atoms, 60 k-points) on 16 vCPUs, summing to 4.0 min.", "r²SCAN+U+rVV10 search for the lowest filling of the orbitals, 2 runs (12 atoms, 2×2×2 k-mesh, spin-polarised, light settings): 28 to 48 s each on 4 vCPUs (Intel Xeon).", "r²SCAN+U+rVV10 relaxation, 8 runs (spin-polarised): from 12 s (12 atoms, 5×5×5 k-mesh, 2 steps) to 3.2 min (48 atoms, 96 k-points, 2 steps) on 16 vCPUs, summing to 9.0 min.", "r²SCAN+U+rVV10 single point with band energies, 2 runs (12 atoms, 384 k-points, spin-polarised): 14 s (bands at 6 k-points) and 40 s (bands at 226 k-points) on 16 vCPUs (AMD EPYC).", "Together these used 3.9 vCPU-hours."]}}